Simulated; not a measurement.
{"formula": "Li2In2SiSe6", "space_group": "Cc", "property": "electric field gradients and quadrupole couplings", "method": {"name": "r²SCAN+rVV10", "program": "dft", "known_error": "In our tests on 74 crystals, 83 quadrupole couplings of various elements lay typically 10% from the measured ones, and within 25% four times in five, though small ones can be far off."}, "notes": ["The gradients are for atoms at rest. Vzz is the tensor's principal value of largest size. A coupling is the size of eQVzz/h, for the isotope's tabulated quadrupole moment Q (Stone, IAEA, INDC(NDS)-0833, 2021). A site's number counts its element's sites in the structure's order.", "Spin–orbit coupling is left out, which can move the gradients at and beside In. In our tests it moved some heavy elements' by next to nothing, and Bi's in Bi₂Se₃ by over half.", "The remaining notes are on the crystal's structure and ground state.", "The gap in r²SCAN+rVV10 is typically 20 to 30% too narrow, by our tests."], "values": {"sites": {"Li1": {"Vzz_1e21_V_per_m2": 0.045, "asymmetry": 0.59, "isotope": "7Li", "quadrupole_coupling_size_MHz": 0.044, "highest_NQR_line_MHz": 0.023}, "Li2": {"Vzz_1e21_V_per_m2": 0.064, "asymmetry": 0.11, "isotope": "7Li", "quadrupole_coupling_size_MHz": 0.062, "highest_NQR_line_MHz": 0.031}, "In1": {"Vzz_1e21_V_per_m2": 6.42, "asymmetry": 0.53, "Vzz_axis": "at 88° to its shortest bond (to Se)", "isotope": "115In", "quadrupole_coupling_size_MHz": 120, "highest_NQR_line_MHz": 19.5}, "In2": {"Vzz_1e21_V_per_m2": 5.71, "asymmetry": 0.14, "Vzz_axis": "at 56° to its shortest bond (to Se)", "isotope": "115In", "quadrupole_coupling_size_MHz": 107, "highest_NQR_line_MHz": 17.7}, "Si": {"Vzz_1e21_V_per_m2": -0.35, "asymmetry": 0.79}, "Se1": {"Vzz_1e21_V_per_m2": -26.5, "asymmetry": 0.35}, "Se2": {"Vzz_1e21_V_per_m2": -26.3, "asymmetry": 0.5}, "Se3": {"Vzz_1e21_V_per_m2": -25.6, "asymmetry": 0.55}, "Se4": {"Vzz_1e21_V_per_m2": -25.8, "asymmetry": 0.56}, "Se5": {"Vzz_1e21_V_per_m2": -24.6, "asymmetry": 0.46}, "Se6": {"Vzz_1e21_V_per_m2": -24.1, "asymmetry": 0.73}}}, "structure": {"cell": {"a": 12.67, "b": 7.368, "c": 12.614, "beta": 109.92}, "sites": [["Li", "4a", 0, 0.1016, 0], ["Li", "4a", 0.2102, 0.3007, 0.6654], ["In", "4a", 0.0222, 0.4035, 0.3127], ["In", "4a", 0.3441, 0.0674, 0.0095], ["Si", "4a", 0.2749, 0.2328, 0.2516], ["Se", "4a", 0.0178, 0.2544, 0.4978], ["Se", "4a", 0.1979, 0.2638, 0.0627], ["Se", "4a", 0.2044, 0.0191, 0.8029], ["Se", "4a", 0.2305, 0.4795, 0.335], ["Se", "4a", 0.3959, 0.2364, 0.6222], ["Se", "4a", 0.4635, 0.2485, 0.3021]], "relaxed_in": "r²SCAN+rVV10", "starting_structure": "a measured one from the Crystallography Open Database"}, "ground_state": {"method": "r²SCAN+rVV10", "program": "dft", "energy_above_hull_meV_per_atom": 0, "magnetic_order": "none"}, "notes_on_the_results": {"notes": ["By Löwdin's projections, In1's p orbital along the axis of Vzz holds 0.49 electrons, and the two across it 0.53 each on average; In2's p orbital along the axis of Vzz holds 0.48 electrons, and the two across it 0.54 each on average. These counts move charge from anions to cations, so they compare only between sites with like neighbours, and to about 0.03 electron. In our tests an imbalance of under 0.2 electron followed the gradient poorly."]}, "run_times": {"this_property": ["r²SCAN+rVV10 single point with electric field gradients (22 atoms, 75 k-points): 27 s on 16 vCPUs (AMD EPYC).", "r²SCAN+rVV10 single point (22 atoms, 75 k-points): 27 s on 16 vCPUs (AMD EPYC).", "Together these used 14 vCPU-minutes."]}}